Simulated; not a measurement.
{"material": "amorphous SiO₂/largely crystalline HfO₂ with an oxide layer of 50% Hg and 50% Sc", "family": "dipole layers between amorphous silica and largely crystalline hafnia", "design": {"dopant": "Sc", "codopant": "Hg", "share": 50}, "added_cations_1e14_per_cm2": {"Hg": 3.63, "Sc": 3.63}, "method": "Learned potentials made this structure. NEP89 quenched the two films, and PET-MAD relaxed them, and then, with every mass set to 25 u, melted the middle of the stack at 5000 K, held it at 3200 K for 4.5 ps, cooled it to 1400 K in 9 ps and then to 100 K, and relaxed it. r²SCAN at 500 eV (PAW, Γ point, dipole correction) then relaxed it for up to 12 steps, towards 0.12 eV/Å. Atoms tagged 0 stayed where the potentials put them, and those tagged 2 moved as one body. The undoped stacks' and crystalline oxides' values were calculated beforehand in the DFT code, with the same PAW files. A threshold shift is the vacuum step of a blank, which is the same stack with a layer of HfO₂, less this stack's.", "check_against_measurements": "This method missed its check: for six elements, differences between mean shifts were 0.32 V off, where 0.25 was allowed and predicting no change gives 0.44. That supports a large change's direction, and not its size. The other quantities are unchecked. No measured shift was compared for Hg. Measured with Sc alone, in other stacks: −0.05 V for a whole film of its oxide, with fixed charge taken out (Adachi et al., ECS Transactions 11(4), 157, 2007).", "limits": "There is no silicon channel, gate metal or fixed charge, and the layer was put at the interface by hand. The potentials have no explicit long-range electrostatics. PET-MAD's energies favour large dipoles more than r²SCAN's do, so it probably exaggerates differences between layers. The slab's free faces can set its gap. The melt's height is fixed by an assumed volume for each oxide, which the added thickness mostly repeats.", "note": "This is one small glass. Its step scatters from glass to glass by 0.6 to 1.2 V, depending on the layer, so only the mean of many is a prediction. A state's shares are as the DFT code divides it among the atoms, and another division would give other shares.", "zero_of_the_shifts": "The blank only adds HfO₂ to HfO₂, which should shift nothing, yet its vacuum step lies 0.26 ± 0.05 V from that of the stack with no layer, for an unknown cause. So the zero of these shifts is unsure by about that much, and those from the blank were mostly more negative than the measured ones.", "left_out_of_the_mean_because": "the gap was under 0.2 eV", "r2SCAN": {"vacuum_step_hafnia_less_silica_eV": 0.69, "slab_gap_eV": 0.056, "highest_filled_state_shares": {"O": 0.96, "Si": 0.0, "Hf": 0.04, "Sc": 0.0, "Hg": 0.0}, "lowest_empty_state_shares": {"O": 0.53, "Si": 0.0, "Hf": 0.02, "Sc": 0.02, "Hg": 0.43}, "threshold_shift_V": -2.283, "largest_force_left_eV_per_angstrom": 1.474, "dopants": {"Hg": {"effective_coordination_number": 2.46, "oxygen_bond_angstrom": 2.099, "share_of_its_oxygens_on_Si": 0.0, "share_of_its_oxygens_on_Hf": 0.89}, "Sc": {"effective_coordination_number": 4.65, "oxygen_bond_angstrom": 2.084, "share_of_its_oxygens_on_Si": 0.17, "share_of_its_oxygens_on_Hf": 0.83}}, "Si_O_Si_bridges": 46, "oxygens_on_one_Si": 4, "O_O_bonds": 0}, "structure_from_the_learned_potentials": {"cell_angstrom": [10.5, 10.5, 29.0], "elements": "O O O Si O O Si O O Si Si Si O O Si Si O Si O Si O Si Si Si O O Si O Si O O O Si Si O O Si O O Si O O Si O O O O O O O O O O Si O Si Si O O Si O O O O O O O O Si O O O O O O O Hf Hf Hf Hf Hf Hf O Hf O Hf O O O O Hf O Hf O O O Hf O O Hf O O O O O O Hf Hf O O O O Hf Hf O O O O O O O O O O Hf O O O O O Hf Hf Hf Hf O Hf O Hf O O O O O Hf Sc Sc Sc O Hg Hg O O Hg Hg O O O O O O Sc O", "tags": "100100001000001110111101111100100010100001000010111100110001100001110101211222212111111212221122221122111111212121212111212221212211222212121221111111111111111111", "positions_angstrom": [[1.338, 10.38, 12.657], [1.394, 6.51, 7.501], [8.62, 4.161, 5.244], [0.327, 6.621, 11.086], [8.257, 10.079, 8.784], [5.277, 7.773, 5.716], [3.845, 8.242, 6.284], [9.301, 0.424, 6.682], [5.349, 8.193, 10.28], [4.896, 7.31, 8.994], [1.675, 0.043, 8.869], [8.517, 4.153, 8.372], [9.757, 8.275, 7.415], [2.667, 0.768, 7.832], [8.389, 10.165, 10.429], [6.953, 2.433, 11.137], [3.989, 9.966, 12.423], [6.628, 7.547, 6.57], [4.078, 6.115, 9.789], [2.69, 0.231, 11.876], [4.035, 2.151, 9.961], [6.449, 7.915, 11.45], [4.367, 3.67, 6.286], [4.771, 9.196, 13.656], [9.891, 10.024, 11.016], [9.589, 5.763, 11.74], [8.138, 5.249, 11.216], [0.592, 7.906, 12.038], [2.022, 5.938, 6.119], [6.277, 7.185, 8.136], [7.679, 8.876, 11.08], [3.202, 4.806, 6.152], [3.911, 0.792, 6.822], [8.727, 9.536, 7.333], [6.508, 2.71, 9.59], [3.847, 7.892, 7.888], [0.035, 9.416, 12.405], [3.892, 2.138, 5.864], [4.679, 3.568, 7.876], [0.535, 7.675, 8.222], [0.061, 2.708, 6.413], [7.742, 3.741, 11.731], [7.195, 4.681, 5.914], [7.486, 8.92, 6.502], [1.434, 8.998, 8.466], [0.747, 5.16, 5.402], [9.722, 9.44, 13.774], [3.81, 9.864, 6.041], [10.422, 7.129, 9.609], [7.77, 1.041, 11.066], [3.758, 4.23, 11.574], [2.939, 1.816, 12.27], [7.202, 4.192, 7.452], [10.064, 4.243, 6.063], [6.99, 6.363, 11.519], [3.267, 5.728, 11.186], [5.148, 2.332, 8.804], [7.341, 6.294, 5.853], [0.371, 0.977, 8.668], [4.085, 2.678, 11.497], [2.376, 0.011, 10.316], [2.702, 7.331, 5.529], [9.688, 4.899, 7.515], [8.979, 2.593, 8.488], [5.714, 4.137, 5.436], [3.448, 6.618, 12.506], [1.652, 5.711, 10.907], [8.273, 5.058, 9.638], [9.943, 1.676, 7.537], [8.664, 8.605, 16.711], [5.21, 1.019, 7.818], [3.654, 8.493, 14.588], [10.048, 0.903, 23.756], [2.916, 4.818, 20.114], [10.014, 9.651, 20.027], [1.299, 3.296, 21.74], [3.051, 4.713, 22.222], [1.299, 2.051, 23.328], [8.305, 7.295, 23.331], [1.32, 10.104, 19.172], [6.551, 4.714, 22.221], [8.384, 5.002, 19.006], [8.439, 3.103, 18.104], [6.61, 2.44, 17.214], [1.757, 4.148, 17.779], [5.51, 6.365, 17.024], [7.658, 7.401, 19.38], [8.31, 8.545, 21.749], [4.779, 6.327, 18.952], [1.3, 5.824, 21.941], [10.052, 9.959, 22.234], [1.302, 8.545, 21.748], [1.399, 3.355, 19.551], [2.92, 0.091, 17.787], [10.055, 8.592, 23.711], [3.05, 8.594, 23.704], [8.3, 2.048, 23.326], [3.048, 3.346, 23.696], [6.446, 7.516, 15.597], [9.392, 8.214, 18.552], [10.049, 3.344, 23.702], [4.8, 0.575, 21.937], [6.766, 3.03, 15.352], [1.667, 0.007, 15.238], [6.046, 9.948, 19.956], [3.317, 2.356, 19.544], [5.826, 7.968, 19.712], [2.726, 6.663, 14.424], [4.802, 5.828, 21.933], [10.208, 2.524, 13.397], [6.548, 3.345, 23.692], [1.119, 7.504, 15.142], [3.048, 9.962, 22.23], [4.518, 0.711, 19.157], [3.055, 6.151, 23.75], [6.615, 4.743, 20.109], [8.302, 0.572, 21.942], [9.696, 6.307, 18.248], [1.116, 8.149, 18.524], [0.554, 1.593, 19.099], [3.05, 0.905, 23.752], [5.873, 2.275, 19.206], [1.298, 0.573, 21.943], [4.798, 3.301, 21.738], [6.55, 9.962, 22.23], [10.174, 4.421, 20.045], [6.552, 6.151, 23.749], [3.897, 5.916, 15.88], [8.306, 3.296, 21.74], [8.303, 5.824, 21.938], [9.688, 1.503, 17.549], [4.804, 3.996, 19.487], [4.799, 2.051, 23.322], [4.803, 7.298, 23.328], [10.051, 6.149, 23.754], [10.052, 4.711, 22.226], [4.837, 3.954, 17.453], [1.302, 7.296, 23.332], [5.39, 10.202, 14.793], [6.553, 8.593, 23.702], [3.105, 9.99, 20.157], [4.801, 8.55, 21.746], [6.548, 0.905, 23.75], [3.551, 0.295, 15.932], [0.139, 9.153, 15.56], [3.044, 4.013, 16.331], [6.752, 9.449, 16.41], [7.871, 0.782, 16.933], [8.214, 6.392, 15.336], [10.378, 5.141, 14.912], [7.139, 5.317, 17.4], [5.59, 2.322, 12.024], [8.455, 2.734, 14.326], [2.005, 6.526, 19.282], [3.163, 2.163, 15.452], [5.574, 8.427, 17.76], [5.27, 0.778, 17.182], [5.891, 8.306, 12.901], [0.026, 10.119, 17.459], [0.108, 2.254, 16.07], [1.213, 1.889, 14.464], [1.946, 4.688, 14.652]]}, "structure_after_r2SCAN": {"cell_angstrom": [10.5, 10.5, 29.0], "elements": "O O O Si O O Si O O Si Si Si O O Si Si O Si O Si O Si Si Si O O Si O Si O O O Si Si O O Si O O Si O O Si O O O O O O O O O O Si O Si Si O O Si O O O O O O O O Si O O O O O O O Hf Hf Hf Hf Hf Hf O Hf O Hf O O O O Hf O Hf O O O Hf O O Hf O O O O O O Hf Hf O O O O Hf Hf O O O O O O O O O O Hf O O O O O Hf Hf Hf Hf O Hf O Hf O O O O O Hf Sc Sc Sc O Hg Hg O O Hg Hg O O O O O O Sc O", "tags": "100100001000001110111101111100100010100001000010111100110001100001110101211222212111111212221122221122111111212121212111212221212211222212121221111111111111111111", "positions_angstrom": [[1.276, 10.482, 12.643], [1.394, 6.51, 7.501], [8.62, 4.161, 5.244], [0.357, 6.637, 11.08], [8.257, 10.079, 8.784], [5.277, 7.773, 5.716], [3.845, 8.242, 6.284], [9.301, 0.424, 6.682], [5.346, 8.195, 10.272], [4.896, 7.31, 8.994], [1.675, 0.043, 8.869], [8.517, 4.153, 8.372], [9.757, 8.275, 7.415], [2.667, 0.768, 7.832], [8.377, 10.147, 10.422], [6.963, 2.426, 11.133], [3.905, 9.856, 12.444], [6.628, 7.547, 6.57], [4.088, 6.1, 9.76], [2.679, 0.216, 11.876], [4.051, 2.09, 9.959], [6.46, 7.87, 11.415], [4.367, 3.67, 6.286], [4.75, 9.059, 13.619], [9.881, 10.015, 11.012], [9.613, 5.782, 11.749], [8.167, 5.233, 11.214], [0.649, 7.94, 12.002], [2.022, 5.938, 6.119], [6.277, 7.185, 8.136], [7.679, 8.851, 11.07], [3.202, 4.806, 6.152], [3.911, 0.792, 6.822], [8.727, 9.536, 7.333], [6.508, 2.726, 9.594], [3.847, 7.892, 7.888], [0.034, 9.415, 12.389], [3.892, 2.138, 5.864], [4.679, 3.568, 7.876], [0.535, 7.675, 8.222], [0.061, 2.708, 6.413], [7.8, 3.714, 11.727], [7.195, 4.681, 5.914], [7.486, 8.92, 6.502], [1.434, 8.998, 8.466], [0.747, 5.16, 5.402], [9.752, 9.389, 13.766], [3.81, 9.864, 6.041], [10.432, 7.117, 9.607], [7.77, 1.028, 11.059], [3.765, 4.183, 11.495], [2.98, 1.775, 12.27], [7.202, 4.192, 7.452], [10.064, 4.243, 6.063], [6.999, 6.324, 11.478], [3.304, 5.688, 11.152], [5.148, 2.332, 8.804], [7.341, 6.294, 5.853], [0.371, 0.977, 8.668], [4.108, 2.64, 11.484], [2.351, -0.015, 10.327], [2.702, 7.331, 5.529], [9.688, 4.899, 7.515], [8.979, 2.593, 8.488], [5.714, 4.137, 5.436], [3.583, 6.55, 12.473], [1.677, 5.718, 10.94], [8.311, 5.054, 9.641], [9.943, 1.676, 7.537], [8.878, 8.225, 16.502], [5.21, 1.019, 7.818], [3.644, 8.361, 14.587], [10.295, 0.677, 23.62], [3.106, 4.58, 19.952], [10.193, 9.42, 19.918], [1.546, 3.07, 21.604], [3.298, 4.487, 22.085], [1.545, 1.824, 23.192], [8.551, 7.069, 23.195], [1.534, 9.782, 19.138], [6.798, 4.488, 22.084], [8.647, 4.569, 18.96], [8.602, 2.758, 17.985], [6.735, 2.118, 17.134], [1.951, 3.772, 17.564], [5.684, 6.09, 16.976], [7.687, 7.503, 19.132], [8.557, 8.318, 21.612], [5.017, 6.032, 18.876], [1.547, 5.598, 21.804], [10.298, 9.733, 22.098], [1.549, 8.319, 21.611], [1.638, 3.05, 19.405], [2.994, -0.145, 17.72], [10.301, 8.365, 23.574], [3.297, 8.367, 23.568], [8.547, 1.822, 23.19], [3.295, 3.12, 23.56], [6.576, 7.266, 15.543], [9.542, 8.016, 18.497], [10.296, 3.118, 23.565], [5.046, 0.349, 21.801], [6.807, 2.846, 15.272], [1.7, -0.349, 15.182], [6.204, 9.797, 19.78], [3.528, 2.126, 19.45], [5.86, 7.846, 19.578], [2.927, 6.421, 14.385], [5.049, 5.602, 21.796], [10.358, 3.078, 13.622], [6.794, 3.118, 23.556], [1.023, 6.976, 14.931], [3.295, 9.735, 22.094], [4.674, 0.484, 19.056], [3.302, 5.924, 23.613], [6.875, 4.493, 19.946], [8.549, 0.345, 21.805], [9.77, 6.089, 18.311], [1.308, 7.869, 18.403], [0.779, 1.285, 18.947], [3.296, 0.679, 23.616], [6.062, 2.05, 19.068], [1.544, 0.347, 21.807], [5.044, 3.075, 21.601], [6.796, 9.736, 22.093], [10.419, 4.1, 19.887], [6.798, 5.925, 23.612], [4.017, 5.778, 15.895], [8.552, 3.07, 21.603], [8.549, 5.598, 21.801], [9.775, 1.099, 17.557], [5.019, 3.78, 19.417], [5.045, 1.825, 23.186], [5.05, 7.071, 23.191], [10.297, 5.923, 23.617], [10.298, 4.485, 22.089], [5.06, 3.759, 17.332], [1.548, 7.07, 23.196], [5.444, 10.005, 14.739], [6.8, 8.367, 23.565], [3.361, 9.67, 20.023], [5.048, 8.324, 21.609], [6.794, 0.678, 23.614], [3.598, -0.032, 15.895], [0.158, 8.839, 15.522], [3.294, 3.748, 16.196], [6.758, 9.166, 16.325], [7.931, 0.406, 16.915], [8.585, 6.243, 15.619], [10.724, 4.948, 14.474], [7.441, 5.056, 17.232], [5.61, 2.319, 12.027], [8.494, 2.766, 14.404], [2.182, 6.272, 19.206], [3.107, 1.828, 15.364], [5.466, 8.219, 17.593], [5.316, 0.588, 17.055], [5.87, 8.2, 12.86], [0.077, 9.722, 17.411], [-0.004, 1.721, 15.904], [1.292, 1.536, 14.5], [2.381, 4.464, 14.411]]}, "run_times": ["melt and quench of 2 cells with the learned potential PET-MAD, 64 runs (162 atoms): 2,800 to 8,957 s each on 4 vCPUs (AMD EPYC, Intel Xeon).", "r²SCAN relaxation, 122 runs (162 atoms): 133 to 1,452 s each on 16 vCPUs (AMD EPYC, Intel Xeon).", "HSE06 single point, 2 runs (162 atoms): 422 to 810 s each on 16 vCPUs (AMD EPYC, Intel Xeon)."]}